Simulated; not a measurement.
{"formula": "Co3Zn2Ga2", "space_group": "R-3m", "property": "a calculation that gave no result", "of": {"calculation": "the spins' linear response", "settings": {"transition": "Néel", "functional": "r2SCAN"}}, "method": {"name": "the spins' linear response, for the crystal as relaxed in r²SCAN", "program": "dft"}, "notes": ["The remaining notes are on the crystal's structure and ground state.", "r²SCAN puts the magnetic metals Cr, Fe and Co too low in energy beside many of their compounds, so one that has been made can seem unstable, most of all where that element is among its competing phases.", "r²SCAN can give a metal moments that are too large, or that the real one lacks, and can choose the wrong order."], "caution": "The crystal's structure or ground state is in some doubt; see the notes after the results.", "structure": {"cell": {"a": 4.006, "c": 19.464}, "sites": [["Co", "3a", 0, 0, 0], ["Co", "6c", 0, 0, 0.2554], ["Zn", "6c", 0, 0, 0.13], ["Ga", "6c", 0, 0, 0.3817]], "relaxed_in": "r²SCAN", "starting_structure": "a calculated one from the Alexandria database"}, "ground_state": {"method": "r²SCAN", "program": "dft", "energy_above_hull_meV_per_atom": 132, "magnetic_order": "antiferromagnetic"}, "notes_on_the_results": {"notes": ["The calculation in r²SCAN gave no ordering temperature. The response couldn't be completed, as happens where a moment dies on the finer mesh or the state is unstable, so there are no values.", "The remaining notes are on the crystal's structure and ground state.", "In its magnetic order, a distortion shifts atoms by up to 0.01 Å, which is averaged out in the structure that is given."]}, "run_times": {"this_calculation": ["r²SCAN single point (14 atoms, 80 k-points, spin-polarised, light settings): 28 s on 4 vCPUs (Intel Xeon).", "r²SCAN single point with exchange couplings, stopped by an error (14 atoms, 504 k-points, spin-polarised): 64 min on 32 vCPUs (Intel Xeon).", "Together these used 34 vCPU-hours."]}}